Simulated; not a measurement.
{"formula": "BaW4O12", "space_group": "Im-3m", "property": "plasma frequency and Fermi velocity", "method": {"name": "r²SCAN+U (U = 3 eV on W)", "program": "The DFT code and BoltzTraP2 26.3.1", "known_error": "In our tests on 28 metals, its plasma frequencies missed the measured ones by 13% in the median and were mostly too high, most of all in the magnets Fe and FeSn, at 1.7 and 2.6 times the measured."}, "notes": ["BoltzTraP2 interpolated the bands from 104 irreducible k-points. The sums over the Fermi surface are at 300 K, without spin–orbit coupling. The plasma frequency is Drude's, unscreened. All electrons are taken to have one mean free path λ, which isn't calculated. Correlations that make electrons heavier are left out.", "These figures depend on the U, and this method can leave a real Mott insulator metallic.", "These are the figures of the magnetic order that is given, and can change much with that order.", "The remaining notes are on the crystal's structure and ground state.", "r²SCAN+U can choose the wrong magnetic order, or give one to a crystal that really has none."], "caution": "The crystal's structure or ground state is in some doubt; see the notes after the results.", "values": {"plasma_frequency_eV": 4.13, "rms_fermi_velocity_1e5_m_per_s": 7.26, "resistivity_times_mean_free_path_1e-16_ohm_m2": 21.0, "spin_polarisation_of_current_percent": 11}, "structure": {"cell": {"a": 7.732}, "sites": [["Ba", "2a", 0, 0, 0], ["W", "8c", 0.25, 0.25, 0.25], ["O", "24h", 0, 0.2486, 0.2486]], "relaxed_in": "r²SCAN+U (U = 3 eV on W)", "starting_structure": "a calculated one from the Alexandria database"}, "ground_state": {"method": "r²SCAN+U", "program": "dft", "energy_above_hull_meV_per_atom": 66, "magnetic_order": "ferromagnetic", "kind_of_order_is_decided_in_this_method": false}, "notes_on_the_results": {"notes": ["The mean plasma frequency is 3.08 eV for the majority spin and 2.75 eV for the minority spin, which add in squares. In these sums the two spins have 0.09 and 0.08 states per eV and atom, with root-mean-square velocities of 7.47 and 7.03 × 10⁵ m/s. With one relaxation time, the current's spin polarisation is 11%, in favour of the majority spin.", "The remaining notes are on the crystal's structure and ground state.", "The lowest calculated mixture of competing phases rests on the fitted energy of W, with which that metal's compounds are usually off by 0.1 eV for each of its atoms, and seldom by over 0.3. Alloys and other metal-rich compounds of W are left out in r²SCAN+U, and one of them might lower the mixture.", "The ground state's Fermi level lies about 1.4 eV above a gap of about 0.8 eV, with 2 electrons between them for every 17 atoms.", "The crystal comes out as a metal with its U, which suits insulators: a U favours moments, and an order of charges or orbitals that would open a gap can be missed.", "The moments vanish in a run with spin–orbit coupling, so the magnetic order that is given may exist only without it."]}, "run_times": {"this_property": ["r²SCAN+U single point with band energies, 5 runs (17 atoms, 10×10×10 k-mesh, spin-polarised): from 13 s (bands at 20 k-points) to 49 s (bands at 320 k-points) on 16 vCPUs (AMD EPYC), summing to 2.5 min.", "BoltzTraP2, band interpolation and Boltzmann transport, 3 runs (17 atoms, 6 bands): from 6 s (20 irreducible k-points) to 7 s (47 irreducible k-points) on 4 vCPUs (AMD EPYC), summing to 19 s.", "Together these used 42 vCPU-minutes."]}}